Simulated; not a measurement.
{"formula": "Sr2CaWO6", "space_group": "Fm-3m", "property": "Seebeck coefficient against doping and temperature", "of": {"carriers": "holes"}, "method": {"name": "Boltzmann equation at a constant relaxation time, on r²SCAN's bands with spin–orbit coupling", "program": "The DFT code and BoltzTraP2 26.3.1", "known_error": "In our only tests with gaps over 1 eV in r²SCAN, on three oxides and TiCoSb, whose gaps reach 2.2 eV, it fell short of all 14 measured coefficients, typically by a third."}, "notes": ["BoltzTraP2 interpolated the bands from 70 k-points that symmetry leaves distinct, and misses further points near the edges by about 1 meV.", "Each mass is that of one parabolic band with as many holes and the same conductivity or Seebeck coefficient.", "While one sign of carrier conducts, the coefficient depends on how the relaxation time changes with energy, and not on its length. The second set of values has scattering in proportion to the density of states, which in doped crystals missed measurements by more, nearly always falling short, and sometimes had the wrong sign.", "Doping only moves the Fermi level in the static crystal's bands, which is crude at 10²¹ per cm³. Phonon drag and polarons are left out, and whether the crystal can be so doped or so heated isn't calculated.", "The remaining notes are on the crystal's structure and ground state.", "In a wide-gap oxide of Ti, V, Nb, Ta, Mo or W, the gap in r²SCAN is typically 0 to 15% below the measured edge of absorption, by our tests."], "caution": "Some of these results are doubtful; see the notes after them.", "structure": {"cell": {"a": 8.262}, "sites": [["Sr", "8c", 0.25, 0.25, 0.25], ["Ca", "4a", 0, 0, 0], ["W", "4b", 0.5, 0.5, 0.5], ["O", "24e", 0.2687, 0, 0]], "relaxed_in": "r²SCAN", "starting_structure": "a calculated one from the Materials Project"}, "values": {"net_doping_per_cm3": [1e+18, 1e+19, 1e+20, 1e+21], "seebeck_coefficient_microvolt_per_K": {"300 K": [744, 546, 350, 167], "600 K": [821, 622, 424, 228], "900 K": [852, 654, 456, 257]}, "seebeck_coefficient_with_scattering_by_density_of_states_microvolt_per_K": {"300 K": [676, 478, 286, 131], "600 K": [787, 588, 392, 204], "900 K": [829, 631, 433, 237]}, "conductivity_over_relaxation_time_1e18_per_ohm_m_s": {"300 K": [0.012, 0.12, 1.2, 12], "600 K": [0.011, 0.11, 1.1, 11], "900 K": [0.01, 0.1, 1.0, 10]}, "fermi_level_below_the_valence_band_top_eV": {"300 K": [-0.15, -0.09, -0.03, 0.05], "600 K": [-0.36, -0.25, -0.12, 0.01], "900 K": [-0.59, -0.42, -0.24, -0.05]}, "conductivity_mass_in_electron_masses": {"300 K": [2.4, 2.4, 2.4, 2.4], "600 K": [2.5, 2.5, 2.5, 2.5], "900 K": [2.7, 2.7, 2.7, 2.7]}, "seebeck_mass_in_electron_masses": {"300 K": [7.0, 7.0, 7.0, 7.1], "600 K": [6.3, 6.3, 6.3, 6.1], "900 K": [5.4, 5.4, 5.4, 5.2]}, "highest_power_factor_over_relaxation_time_1e10_W_per_m_K2_s": {"300 K": 32, "600 K": 58, "900 K": 68}, "doping_at_that_power_factor_per_cm3": {"300 K": 1e+21, "600 K": 1e+21, "900 K": 1e+21}, "seebeck_coefficient_at_that_power_factor_microvolt_per_K": {"300 K": 167, "600 K": 228, "900 K": 257}, "gap_of_these_bands_eV": 3.25}, "ground_state": {"method": "r²SCAN", "program": "dft", "energy_above_hull_meV_per_atom": 68, "magnetic_order": "none"}, "notes_on_the_results": {"notes": ["The bands have a gap of 3.25 eV, against a gap of 3.27 eV without spin–orbit coupling.", "Within 0.3 eV of their top, the valence bands have maxima at Γ (one valley, shared by 2 bands) and at Γ (one valley, 0.02 eV lower).", "The highest power factor is sought among the dopings of 10¹⁷ to 10²¹ per cm³ that give the coefficient the carriers' own sign, and leave the Fermi level within 0.5 eV of the gap. At 300, 600 and 900 K it is still rising at one of those limits.", "The remaining notes are on the crystal's structure and ground state.", "The crystal lies 68 meV per atom above another structure of this formula, a measured one (COD 2104688) in space group P2_1/c."]}, "run_times": {"this_property": ["r²SCAN+SOC single point with band energies, 2 runs (10 atoms, 4×4×4 k-mesh): 13 s (bands at 11 k-points) and 15 s (bands at 20 k-points) on 4 vCPUs (AMD EPYC).", "r²SCAN+SOC single point with band energies (10 atoms, 4×4×4 k-mesh, bands at 63 k-points): 15 s on 16 vCPUs (AMD EPYC).", "BoltzTraP2, band interpolation and Boltzmann transport (10 atoms, 12 bands, 70 irreducible k-points): 7 s on 4 vCPUs (AMD EPYC).", "BoltzTraP2, band interpolation and search for valleys (10 atoms, 12 bands, 70 irreducible k-points): 4 s on 4 vCPUs (AMD EPYC).", "Together these used 6.6 vCPU-minutes."]}}